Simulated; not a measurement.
{"material": "amorphous SiO₂/largely crystalline HfO₂ with an oxide layer of 50% Ce and 50% Mg", "family": "dipole layers between amorphous silica and largely crystalline hafnia", "design": {"dopant": "Ce", "codopant": "Mg", "share": 50}, "added_cations_1e14_per_cm2": {"Ce": 3.63, "Mg": 3.63}, "method": "Learned potentials made this structure. NEP89 quenched the two films, and PET-MAD relaxed them, and then, with every mass set to 25 u, melted the middle of the stack at 5000 K, held it at 3200 K for 4.5 ps, cooled it to 1400 K in 9 ps and then to 100 K, and relaxed it. r²SCAN at 500 eV (PAW, Γ point, dipole correction) then relaxed it for up to 12 steps, towards 0.12 eV/Å. Atoms tagged 0 stayed where the potentials put them, and those tagged 2 moved as one body. The undoped stacks' and crystalline oxides' values were calculated beforehand in the DFT code, with the same PAW files. A threshold shift is the vacuum step of a blank, which is the same stack with a layer of HfO₂, less this stack's.", "check_against_measurements": "This method missed its check: for six elements, differences between mean shifts were 0.32 V off, where 0.25 was allowed and predicting no change gives 0.44. That supports a large change's direction, and not its size. The other quantities are unchecked. No measured shift was compared for Ce.", "limits": "There is no silicon channel, gate metal or fixed charge, and the layer was put at the interface by hand. The potentials have no explicit long-range electrostatics. PET-MAD's energies favour large dipoles more than r²SCAN's do, so it probably exaggerates differences between layers. The slab's free faces can set its gap. The melt's height is fixed by an assumed volume for each oxide, which the added thickness mostly repeats.", "note": "This is one small glass. Its step scatters from glass to glass by 0.6 to 1.2 V, depending on the layer, so only the mean of many is a prediction. A state's shares are as the DFT code divides it among the atoms, and another division would give other shares.", "zero_of_the_shifts": "The blank only adds HfO₂ to HfO₂, which should shift nothing, yet its vacuum step lies 0.26 ± 0.05 V from that of the stack with no layer, for an unknown cause. So the zero of these shifts is unsure by about that much, and those from the blank were mostly more negative than the measured ones.", "threshold_shift_of_all_cells_V": {"mean": -0.422, "standard_error": 0.064, "cells": 125, "mean_from_the_stack_with_no_layer": -0.147}, "r2SCAN": {"vacuum_step_hafnia_less_silica_eV": -1.05, "slab_gap_eV": 1.07, "highest_filled_state_shares": {"Si": 0.0, "O": 0.95, "Hf": 0.04, "Ce": 0.0, "Mg": 0.0}, "lowest_empty_state_shares": {"Si": 0.0, "O": 0.05, "Hf": 0.0, "Ce": 0.95, "Mg": 0.0}, "threshold_shift_V": -0.644, "largest_force_left_eV_per_angstrom": 0.117, "dopants": {"Ce": {"effective_coordination_number": 4.84, "oxygen_bond_angstrom": 2.243, "share_of_its_oxygens_on_Si": 0.56, "share_of_its_oxygens_on_Hf": 0.5}, "Mg": {"effective_coordination_number": 4.1, "oxygen_bond_angstrom": 2.044, "share_of_its_oxygens_on_Si": 0.58, "share_of_its_oxygens_on_Hf": 0.5}}, "Si_O_Si_bridges": 40, "oxygens_on_one_Si": 16, "O_O_bonds": 0}, "structure_from_the_learned_potentials": {"cell_angstrom": [10.5, 10.5, 29.0], "elements": "Si O O O O O Si O O O O O Si Si O Si O O O Si O O O Si O Si Si Si O O Si Si O Si Si Si O O O Si Si O Si O O Si O O O O O Si O Si O O O O Si O Si O Si O O O O O O O O O O O O O O O Hf Hf O O O O O Hf Hf Hf Hf O O O O O O O Hf O Hf Hf O Hf O Hf Hf O O O O O Hf O O O O O O Hf O O O Hf O O Hf Hf O Hf O O Hf O Hf Hf O Hf O O O O O O Hf Hf Ce O O O Mg O Ce Ce O O O Mg O Ce Mg Mg O O O O", "tags": "11011111001111111000010010000111011000100000100000101010101000101110011111122212122121211121221121222221222111211212211212111112221221221112221111111111111111111111", "positions_angstrom": [[8.167, 4.285, 15.346], [1.056, 6.478, 12.274], [5.498, 1.942, 7.85], [5.258, 8.365, 12.123], [7.651, 4.26, 13.788], [3.536, 7.513, 10.347], [2.46, 6.625, 9.488], [1.605, 0.202, 16.949], [8.62, 5.064, 6.75], [3.021, 6.167, 8.056], [2.101, 2.188, 11.547], [5.767, 6.131, 10.641], [5.174, 7.65, 10.673], [6.807, 3.345, 12.697], [2.727, 4.552, 12.835], [9.072, 9.166, 13.836], [7.852, 6.437, 12.092], [2.45, 4.68, 5.847], [6.457, 4.384, 8.079], [3.416, 8.642, 6.311], [3.221, 0.674, 7.49], [8.101, 5.785, 9.403], [1.993, 8.897, 7.107], [6.089, 3.212, 7.027], [10.404, 8.766, 12.976], [8.752, 9.887, 7.372], [2.376, 6.126, 6.541], [6.188, 8.374, 7.862], [5.011, 3.895, 6.024], [3.988, 1.491, 9.937], [1.61, 5.044, 11.788], [3.123, 0.983, 11.21], [9.232, 0.253, 6.072], [7.313, 5.558, 10.83], [0.33, 0.961, 14.149], [0.744, 7.982, 7.633], [3.233, 3.182, 7.842], [9.786, 8.64, 7.544], [1.132, 7.539, 9.175], [7.53, 5.58, 7.866], [8.826, 3.444, 6.651], [0.48, 1.343, 7.69], [0.002, 1.269, 6.13], [3.533, 9.895, 5.28], [2.163, 5.258, 10.287], [3.462, 3.5, 6.243], [7.404, 2.807, 6.18], [4.726, 8.61, 7.244], [8.807, 0.345, 8.691], [3.287, 2.171, 5.336], [3.747, 3.076, 14.854], [3.953, 1.818, 8.391], [0.358, 4.009, 11.789], [2.821, 0.724, 5.883], [10.326, 1.918, 10.207], [9.991, 2.781, 5.723], [6.929, 1.785, 13.052], [9.069, 2.975, 8.193], [4.023, 4.265, 13.764], [6.768, 6.92, 7.444], [9.789, 1.638, 8.75], [0.836, 6.633, 6.703], [0.498, 2.408, 11.571], [7.237, 9.408, 7.198], [2.235, 10.168, 10.87], [10.294, 1.576, 12.737], [9.731, 4.839, 15.363], [3.229, 7.18, 5.63], [1.272, 0.677, 5.369], [7.294, 3.967, 11.251], [5.258, 3.866, 12.803], [5.957, 8.481, 9.477], [9.525, 0.725, 17.769], [8.741, 5.937, 19.936], [9.047, 8.899, 20.042], [10.08, 5.41, 23.67], [2.022, 5.416, 23.71], [7.591, 3.668, 21.902], [5.458, 3.841, 19.623], [0.874, 0.161, 23.29], [0.49, 2.143, 15.203], [10.117, 3.66, 21.713], [2.024, 8.91, 23.71], [6.959, 0.554, 17.041], [4.824, 5.422, 23.651], [10.313, 7.218, 19.599], [3.455, 8.915, 22.175], [0.284, 5.025, 17.295], [2.248, 3.572, 19.381], [1.093, 1.821, 19.281], [4.826, 1.922, 23.653], [0.937, 9.043, 19.236], [10.116, 7.162, 21.714], [4.865, 7.167, 21.693], [3.543, 5.194, 20.077], [4.073, 3.377, 18.336], [8.708, 5.418, 22.198], [5.982, 5.814, 19.695], [8.707, 1.918, 22.197], [0.875, 7.163, 23.292], [7.593, 7.17, 21.902], [6.116, 0.17, 23.285], [4.824, 8.92, 23.649], [2.59, 9.428, 18.039], [0.876, 3.662, 23.292], [2.336, 0.162, 21.892], [4.864, 3.665, 21.697], [4.51, 5.854, 17.313], [2.298, 7.757, 14.262], [3.577, 1.901, 20.159], [6.117, 3.669, 23.285], [0.959, 5.303, 19.217], [3.791, 9.038, 19.909], [7.264, 5.42, 23.714], [7.054, 3.975, 18.363], [2.339, 3.665, 21.895], [10.08, 8.918, 23.669], [10.134, 0.172, 19.622], [4.284, 0.186, 17.861], [2.026, 1.912, 23.709], [8.783, 1.669, 20.025], [6.117, 7.17, 23.282], [8.924, 7.786, 14.748], [7.338, 5.549, 15.963], [4.387, 7.029, 19.179], [3.49, 6.998, 15.976], [1.665, 5.914, 15.955], [3.456, 1.915, 22.178], [7.267, 1.921, 23.72], [7.589, 0.172, 21.903], [7.952, 2.102, 18.122], [7.264, 8.921, 23.715], [3.455, 5.417, 22.177], [4.884, 0.52, 19.681], [2.336, 7.165, 21.89], [8.707, 8.921, 22.196], [9.738, 6.76, 17.688], [6.276, 1.869, 19.497], [3.596, 8.975, 16.254], [4.864, 0.168, 21.696], [10.084, 1.912, 23.666], [10.115, 0.158, 21.71], [5.555, 9.65, 16.571], [0.601, 1.858, 17.172], [7.432, 6.191, 18.162], [5.41, 0.242, 14.838], [5.726, 7.916, 15.364], [7.568, 9.336, 13.306], [3.606, 1.087, 14.371], [1.829, 3.587, 17.353], [6.711, 6.981, 13.88], [0.28, 6.631, 14.329], [4.092, 0.628, 12.448], [2.725, 7.414, 17.995], [1.768, 0.221, 13.909], [3.728, 4.07, 16.599], [5.845, 8.122, 18.172], [2.127, 8.819, 12.494], [5.906, 10.35, 12.863], [7.222, 1.218, 15.036], [7.855, 2.821, 15.952], [9.682, 3.404, 17.719], [4.377, 5.635, 14.571], [9.509, 0.047, 14.629]]}, "structure_after_r2SCAN": {"cell_angstrom": [10.5, 10.5, 29.0], "elements": "Si O O O O O Si O O O O O Si Si O Si O O O Si O O O Si O Si Si Si O O Si Si O Si Si Si O O O Si Si O Si O O Si O O O O O Si O Si O O O O Si O Si O Si O O O O O O O O O O O O O O O Hf Hf O O O O O Hf Hf Hf Hf O O O O O O O Hf O Hf Hf O Hf O Hf Hf O O O O O Hf O O O O O O Hf O O O Hf O O Hf Hf O Hf O O Hf O Hf Hf O Hf O O O O O O Hf Hf Ce O O O Mg O Ce Ce O O O Mg O Ce Mg Mg O O O O", "tags": "11011111001111111000010010000111011000100000100000101010101000101110011111122212122121211121221121222221222111211212211212111112221221221112221111111111111111111111", "positions_angstrom": [[8.069, 4.387, 15.298], [0.996, 6.564, 12.21], [5.498, 1.942, 7.85], [5.24, 8.394, 12.112], [7.499, 4.357, 13.759], [3.53, 7.553, 10.326], [2.462, 6.644, 9.48], [1.566, 0.313, 16.857], [8.62, 5.064, 6.75], [3.021, 6.167, 8.056], [2.07, 2.248, 11.563], [5.753, 6.166, 10.655], [5.16, 7.684, 10.663], [6.702, 3.409, 12.659], [2.604, 4.628, 12.869], [9.02, 9.22, 13.808], [7.851, 6.488, 12.079], [2.45, 4.68, 5.847], [6.457, 4.384, 8.079], [3.416, 8.642, 6.311], [3.221, 0.674, 7.49], [8.096, 5.803, 9.401], [1.993, 8.897, 7.107], [6.089, 3.212, 7.027], [10.334, 8.816, 12.925], [8.752, 9.887, 7.372], [2.376, 6.126, 6.541], [6.188, 8.374, 7.862], [5.011, 3.895, 6.024], [3.968, 1.516, 9.945], [1.542, 5.112, 11.762], [3.067, 1.03, 11.194], [9.232, 0.253, 6.072], [7.302, 5.599, 10.821], [0.259, 1.035, 14.121], [0.744, 7.982, 7.633], [3.233, 3.182, 7.842], [9.786, 8.64, 7.544], [1.127, 7.543, 9.177], [7.53, 5.58, 7.866], [8.826, 3.444, 6.651], [0.48, 1.343, 7.69], [0.002, 1.269, 6.13], [3.533, 9.895, 5.28], [2.17, 5.282, 10.29], [3.462, 3.5, 6.243], [7.404, 2.807, 6.18], [4.726, 8.61, 7.244], [8.807, 0.345, 8.691], [3.287, 2.171, 5.336], [3.686, 3.128, 14.816], [3.953, 1.818, 8.391], [0.294, 4.071, 11.745], [2.821, 0.724, 5.883], [10.335, 1.93, 10.197], [9.991, 2.781, 5.723], [6.841, 1.857, 13.031], [9.069, 2.975, 8.193], [3.944, 4.318, 13.726], [6.768, 6.92, 7.444], [9.789, 1.638, 8.75], [0.836, 6.633, 6.703], [0.462, 2.468, 11.558], [7.237, 9.408, 7.198], [2.152, 10.235, 10.825], [10.227, 1.641, 12.708], [9.639, 4.933, 15.298], [3.229, 7.18, 5.63], [1.272, 0.677, 5.369], [7.244, 4.011, 11.232], [5.139, 3.905, 12.719], [5.957, 8.501, 9.477], [9.471, 0.832, 17.71], [8.695, 6.046, 19.878], [8.987, 8.999, 19.967], [10.025, 5.525, 23.606], [1.968, 5.531, 23.645], [7.536, 3.783, 21.837], [5.41, 3.957, 19.568], [0.82, 0.275, 23.226], [0.417, 2.238, 15.15], [10.063, 3.775, 21.648], [1.97, 9.024, 23.645], [6.896, 0.642, 17.009], [4.77, 5.537, 23.587], [10.278, 7.339, 19.545], [3.401, 9.03, 22.11], [0.223, 5.122, 17.274], [2.209, 3.663, 19.324], [1.045, 1.908, 19.216], [4.772, 2.036, 23.588], [0.881, 9.155, 19.163], [10.062, 7.277, 21.649], [4.811, 7.282, 21.628], [3.489, 5.304, 20.002], [4.034, 3.476, 18.278], [8.653, 5.533, 22.133], [5.917, 5.938, 19.633], [8.653, 2.033, 22.132], [0.821, 7.278, 23.227], [7.538, 7.285, 21.837], [6.061, 0.285, 23.22], [4.77, 9.034, 23.584], [2.53, 9.542, 17.974], [0.822, 3.776, 23.227], [2.282, 0.277, 21.827], [4.81, 3.78, 21.632], [4.435, 5.95, 17.256], [2.206, 7.822, 14.211], [3.532, 2.004, 20.09], [6.063, 3.784, 23.22], [0.911, 5.41, 19.169], [3.724, 9.145, 19.844], [7.21, 5.534, 23.65], [7.004, 4.102, 18.307], [2.285, 3.78, 21.83], [10.026, 9.033, 23.604], [10.066, 0.272, 19.563], [4.232, 0.282, 17.805], [1.972, 2.026, 23.645], [8.726, 1.778, 19.959], [6.063, 7.284, 23.217], [8.876, 7.846, 14.724], [7.267, 5.668, 15.905], [4.314, 7.138, 19.143], [3.451, 7.094, 15.928], [1.589, 6.005, 15.894], [3.402, 2.029, 22.113], [7.213, 2.036, 23.655], [7.535, 0.286, 21.838], [7.895, 2.219, 18.085], [7.21, 9.036, 23.651], [3.401, 5.532, 22.112], [4.842, 0.629, 19.624], [2.282, 7.28, 21.826], [8.653, 9.035, 22.131], [9.691, 6.868, 17.642], [6.215, 1.995, 19.438], [3.537, 9.077, 16.182], [4.809, 0.283, 21.632], [10.03, 2.026, 23.601], [10.061, 0.273, 21.646], [5.497, 9.734, 16.536], [0.55, 1.953, 17.124], [7.382, 6.323, 18.13], [5.35, 0.313, 14.802], [5.642, 7.991, 15.306], [7.518, 9.385, 13.277], [3.539, 1.133, 14.36], [1.769, 3.691, 17.302], [6.672, 7.039, 13.849], [0.233, 6.671, 14.289], [4.002, 0.607, 12.436], [2.661, 7.526, 17.923], [1.686, 0.279, 13.865], [3.681, 4.157, 16.548], [5.774, 8.225, 18.114], [2.04, 8.924, 12.461], [5.855, 10.407, 12.841], [7.118, 1.325, 15.016], [7.772, 2.926, 15.91], [9.621, 3.516, 17.662], [4.324, 5.684, 14.527], [9.463, 0.096, 14.598]]}, "run_times": ["melt and quench of 2 cells with the learned potential PET-MAD, 64 runs (164 atoms): 2,116 to 5,305 s each on 4 vCPUs (AMD EPYC, Intel Xeon).", "r²SCAN relaxation, 128 runs (164 atoms): 418 to 20,547 s each on 16 vCPUs (AMD EPYC, Intel Xeon).", "HSE06 single point, 4 runs (164 atoms): 503 to 865 s each on 16 vCPUs (AMD EPYC, Intel Xeon)."]}